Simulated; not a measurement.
{"series": "Wet etching by HF, with 3 further water molecules: M(OH)₂(H₂O)–NHM(OH)₂(H₂O)", "what_changes": "the element M", "about": "These values are gathered from the members' own records, and the series may have further members that aren't given here. A pair of members is compared in the methods that have both. The methods disagree on it if two put it in opposite orders, each by more than any stated margin, and it's otherwise too close to tell if one is within that margin. Signs are counted likewise. A percentage is null where the mean size is within the margin. Agreement between methods doesn't show that they're right.", "quantities": [{"quantity": "the free energy of the whole reaction with the neutral reagent, between separate molecules with no explicit water at 25 °C, in kJ/mol", "methods_and_checks": ["Each cluster is a free molecule, whose name gives the bond that breaks after a dash, or as atoms 1 and 2 of its SMILES, and one step's rate isn't a film's etch rate. The functionals' values are def2-TZVPD single points by PySCF 2.15.1, in SMD water unless another continuum is named, on B3LYP-D4's structures, which a learned potential proposed, and with B3LYP-D4's vibrations. Any CCSD(T) is Psi4 1.11's DLPNO, with MP2's correction to the basis limit and ωB97M-V's solvation. The separate reactants are the cluster alone, and the etchant with its waters, each at 1 mol/L but for water, which is pure.", "Against eight measured equilibria, ωB97M-V's net reactions are 28 kJ/mol (109%) too favourable for the four in which HF replaces a borate's OH, and 6 (47%) off on average for the rest.", "Against the NBS tables (Wagman et al., J. Phys. Chem. Ref. Data 11, Suppl. 2, 1982), ωB97M-V in SMD hydrates a lone HF 14 kJ/mol (43%) too weakly, and a water 4 kJ/mol (16%) too strongly, which by itself makes the side with HF too high."], "members": [{"member": "Al(OH)₂(H₂O)–NHAl(OH)₂(H₂O)", "note": "The form of [OH][Al]([OH])(<-[OH2])[NH][Al]([OH])([OH])<-[OH2] that is used has NH₂(Al)(Al) and OH(Al) in place of the named form's NH(Al)(Al) and OH₂(Al), since none was found that is clearly lower by ωB97M-V. The form of [NH2][Al]([OH])([OH])<-[OH2] that is used has NH₃(Al) and OH(Al) in place of the named form's NH₂(Al) and OH₂(Al), since none was found that is clearly lower by ωB97M-V.", "ωB97M-V": -92.0, "PBE0-D3(BJ)": -82.6, "r²SCAN-D4": -89.3, "LC-ωPBE-D3(BJ)": -86.6, "CCSD(T)": -95.7, "ωB97M-V in C-PCM": -84.1}, {"member": "Ga(OH)₂(H₂O)–NHGa(OH)₂(H₂O)", "note": "The form of [OH][Ga]([OH])(<-[OH2])[NH][Ga]([OH])([OH])<-[OH2] that is used has NH₂(Ga)(Ga) and OH(Ga) in place of the named form's NH(Ga)(Ga) and OH₂(Ga), since none was found that is clearly lower by ωB97M-V. The form of [NH2][Ga]([OH])([OH])<-[OH2] that is used has NH₃(Ga) and OH(Ga) in place of the named form's NH₂(Ga) and OH₂(Ga), since none was found that is clearly lower by ωB97M-V.", "ωB97M-V": -54.0, "PBE0-D3(BJ)": -46.7, "r²SCAN-D4": -50.9, "LC-ωPBE-D3(BJ)": -52.5, "CCSD(T)": -53.6, "ωB97M-V in C-PCM": -43.9}, {"member": "In(OH)₂(H₂O)–NHIn(OH)₂(H₂O)", "note": "The form of [OH][In]([OH])(<-[OH2])[NH][In]([OH])([OH])<-[OH2] that is used has NH₂(In)(In) and OH(In) in place of the named form's NH(In)(In) and OH₂(In), since none was found that is clearly lower by ωB97M-V. The form of [NH2][In]([OH])([OH])<-[OH2] that is used has NH₃(In) and OH(In) in place of the named form's NH₂(In) and OH₂(In), since none was found that is clearly lower by ωB97M-V.", "ωB97M-V": -48.1, "PBE0-D3(BJ)": -40.7, "r²SCAN-D4": -46.2, "LC-ωPBE-D3(BJ)": -49.3, "CCSD(T)": -46.6, "ωB97M-V in C-PCM": -39.7}, {"member": "Sc(OH)₂(H₂O)–NHSc(OH)₂(H₂O)", "note": "The form of [OH][Sc]([OH])(<-[OH2])[NH][Sc]([OH])([OH])<-[OH2] that is used has NH₂(Sc)(Sc) and OH(Sc) in place of the named form's NH(Sc)(Sc) and OH₂(Sc), since none was found that is clearly lower by ωB97M-V. The form of [NH2][Sc]([OH])([OH])<-[OH2] that is used has NH₃(Sc) and OH(Sc) in place of the named form's NH₂(Sc) and OH₂(Sc), since none was found that is clearly lower by ωB97M-V.", "ωB97M-V": -114.1, "PBE0-D3(BJ)": -106.3, "r²SCAN-D4": -113.3, "LC-ωPBE-D3(BJ)": -114.4, "CCSD(T)": -110.7, "ωB97M-V in C-PCM": -108.2}], "agreement": {"margin": 4.0, "all methods": {"on_each_member's_sign": {"agree": 4, "disagree": 0}, "on_each_pair's_order": {"agree": 5, "disagree": 0, "too_close_to_tell": 1}}, "PBE0-D3(BJ) against ωB97M-V": {"on_each_member's_sign": {"agree": 4, "disagree": 0}, "on_each_pair's_order": {"agree": 6, "disagree": 0}, "mean_difference": 7.97, "mean_absolute_difference_as_percent_of_the_mean_size": 10.4, "mean_absolute_difference_in_changes_between_members_as_percent_of_their_mean_size": 2.8}, "r²SCAN-D4 against ωB97M-V": {"on_each_member's_sign": {"agree": 4, "disagree": 0}, "on_each_pair's_order": {"agree": 6, "disagree": 0}, "mean_difference": 2.12, "mean_absolute_difference_as_percent_of_the_mean_size": 2.8, "mean_absolute_difference_in_changes_between_members_as_percent_of_their_mean_size": 3.3}, "LC-ωPBE-D3(BJ) against ωB97M-V": {"on_each_member's_sign": {"agree": 4, "disagree": 0}, "on_each_pair's_order": {"agree": 5, "disagree": 0, "too_close_to_tell": 1}, "mean_difference": 1.35, "mean_absolute_difference_as_percent_of_the_mean_size": 2.7, "mean_absolute_difference_in_changes_between_members_as_percent_of_their_mean_size": 9.2}, "CCSD(T) against ωB97M-V": {"on_each_member's_sign": {"agree": 4, "disagree": 0}, "on_each_pair's_order": {"agree": 6, "disagree": 0}, "mean_difference": 0.4, "mean_absolute_difference_as_percent_of_the_mean_size": 2.9, "mean_absolute_difference_in_changes_between_members_as_percent_of_their_mean_size": 9.5}, "ωB97M-V in C-PCM against ωB97M-V": {"on_each_member's_sign": {"agree": 4, "disagree": 0}, "on_each_pair's_order": {"agree": 6, "disagree": 0}, "mean_difference": 8.07, "mean_absolute_difference_as_percent_of_the_mean_size": 10.5, "mean_absolute_difference_in_changes_between_members_as_percent_of_their_mean_size": 5.6}}}, {"quantity": "the free-energy barrier at 25 °C, in kJ/mol, as the largest rise from the separate reactants, their complex or an intermediate", "methods_and_checks": ["Each cluster is a free molecule, whose name gives the bond that breaks after a dash, or as atoms 1 and 2 of its SMILES, and one step's rate isn't a film's etch rate. The functionals' values are def2-TZVPD single points by PySCF 2.15.1, in SMD water unless another continuum is named, on B3LYP-D4's structures, which a learned potential proposed, and with B3LYP-D4's vibrations. Any CCSD(T) is Psi4 1.11's DLPNO, with MP2's correction to the basis limit and ωB97M-V's solvation. The separate reactants are the cluster alone, and the etchant with its waters, each at 1 mol/L but for water, which is pure. Every method's barrier is along the path whose top is the lowest found by ωB97M-V, though it may start from a minimum beside that path, and every method's highest free energy is on that same path, which needn't be the lowest by the other methods. These calculations missed their check against measurements. ωB97M-V's barriers are 13 kJ/mol (17%) off on average for molecules in water, and order 49 of 53 clearly different pairs rightly, but its differences are about as far off as the measured ones are large. Against films' etch rates it's 27 kJ/mol (30%) off for Si, Ge and their compounds, and 44 (54%) too low for metals' oxides. It orders only 24 of 35 clear pairs of films rightly, and wrongly makes nitride faster than silica in dilute HF, and Ge slower than Si in H₂O₂.", "A metal starts with at most four neighbours here, fewer than it has in many solids, and so may react far more easily than its film. Its levels include its uptake of water, which is taken to be fast, so they aren't like for like with a nonmetal's. It can take up only the case's own few waters, which it shares with any second metal, so it may still have too few."], "members": [{"member": "Ga(OH)₂(H₂O)–NHGa(OH)₂(H₂O)", "note": "Binding first. The cluster's form has NH₂(Ga)(Ga) and OH(Ga) in place of the named form's NH(Ga)(Ga) and OH₂(Ga), since none was found that is clearly lower by ωB97M-V.", "ωB97M-V": 53.2, "PBE0-D3(BJ)": 45.4, "r²SCAN-D4": 51.4, "LC-ωPBE-D3(BJ)": 52.2, "ωB97M-V in C-PCM": 36.1}, {"member": "In(OH)₂(H₂O)–NHIn(OH)₂(H₂O)", "note": "Binding first. The cluster's form has NH₂(In)(In) and OH(In) in place of the named form's NH(In)(In) and OH₂(In), since none was found that is clearly lower by ωB97M-V.", "ωB97M-V": 58.1, "PBE0-D3(BJ)": 52.7, "r²SCAN-D4": 53.4, "LC-ωPBE-D3(BJ)": 58.8, "ωB97M-V in C-PCM": 58.7}, {"member": "Sc(OH)₂(H₂O)–NHSc(OH)₂(H₂O)", "note": "Binding first. The cluster's form has NH₂(Sc)(Sc) and OH(Sc) in place of the named form's NH(Sc)(Sc) and OH₂(Sc), since none was found that is clearly lower by ωB97M-V.", "ωB97M-V": 57.9, "PBE0-D3(BJ)": 45.1, "r²SCAN-D4": 39.7, "LC-ωPBE-D3(BJ)": 54.0, "ωB97M-V in C-PCM": 62.8}], "agreement": {"margin": 4.0, "all methods": {"on_each_member's_sign": {"agree": 3, "disagree": 0}, "on_each_pair's_order": {"agree": 0, "disagree": 2, "too_close_to_tell": 1}}, "PBE0-D3(BJ) against ωB97M-V": {"on_each_member's_sign": {"agree": 3, "disagree": 0}, "on_each_pair's_order": {"agree": 1, "disagree": 0, "too_close_to_tell": 2}, "mean_difference": -8.67, "mean_absolute_difference_as_percent_of_the_mean_size": 15.4, "mean_absolute_difference_in_changes_between_members_as_percent_of_their_mean_size": null}, "r²SCAN-D4 against ωB97M-V": {"on_each_member's_sign": {"agree": 3, "disagree": 0}, "on_each_pair's_order": {"agree": 0, "disagree": 1, "too_close_to_tell": 2}, "mean_difference": -8.23, "mean_absolute_difference_as_percent_of_the_mean_size": 14.6, "mean_absolute_difference_in_changes_between_members_as_percent_of_their_mean_size": null}, "LC-ωPBE-D3(BJ) against ωB97M-V": {"on_each_member's_sign": {"agree": 3, "disagree": 0}, "on_each_pair's_order": {"agree": 1, "disagree": 0, "too_close_to_tell": 2}, "mean_difference": -1.4, "mean_absolute_difference_as_percent_of_the_mean_size": 3.3, "mean_absolute_difference_in_changes_between_members_as_percent_of_their_mean_size": null}, "ωB97M-V in C-PCM against ωB97M-V": {"on_each_member's_sign": {"agree": 3, "disagree": 0}, "on_each_pair's_order": {"agree": 2, "disagree": 0, "too_close_to_tell": 1}, "mean_difference": -3.87, "mean_absolute_difference_as_percent_of_the_mean_size": 13.4, "mean_absolute_difference_in_changes_between_members_as_percent_of_their_mean_size": null}}}, {"quantity": "the path's highest free energy above the separate reactants at 25 °C, in kJ/mol", "methods_and_checks": ["Each cluster is a free molecule, whose name gives the bond that breaks after a dash, or as atoms 1 and 2 of its SMILES, and one step's rate isn't a film's etch rate. The functionals' values are def2-TZVPD single points by PySCF 2.15.1, in SMD water unless another continuum is named, on B3LYP-D4's structures, which a learned potential proposed, and with B3LYP-D4's vibrations. Any CCSD(T) is Psi4 1.11's DLPNO, with MP2's correction to the basis limit and ωB97M-V's solvation. The separate reactants are the cluster alone, and the etchant with its waters, each at 1 mol/L but for water, which is pure. Every method's barrier is along the path whose top is the lowest found by ωB97M-V, though it may start from a minimum beside that path, and every method's highest free energy is on that same path, which needn't be the lowest by the other methods. These calculations missed their check against measurements. ωB97M-V's barriers are 13 kJ/mol (17%) off on average for molecules in water, and order 49 of 53 clearly different pairs rightly, but its differences are about as far off as the measured ones are large. Against films' etch rates it's 27 kJ/mol (30%) off for Si, Ge and their compounds, and 44 (54%) too low for metals' oxides. It orders only 24 of 35 clear pairs of films rightly, and wrongly makes nitride faster than silica in dilute HF, and Ge slower than Si in H₂O₂.", "A metal starts with at most four neighbours here, fewer than it has in many solids, and so may react far more easily than its film. Its levels include its uptake of water, which is taken to be fast, so they aren't like for like with a nonmetal's. It can take up only the case's own few waters, which it shares with any second metal, so it may still have too few."], "members": [{"member": "Ga(OH)₂(H₂O)–NHGa(OH)₂(H₂O)", "ωB97M-V": 24.0, "PBE0-D3(BJ)": 22.3, "r²SCAN-D4": 17.4, "LC-ωPBE-D3(BJ)": 29.8, "ωB97M-V in C-PCM": 11.4}, {"member": "In(OH)₂(H₂O)–NHIn(OH)₂(H₂O)", "ωB97M-V": -10.5, "PBE0-D3(BJ)": -0.1, "r²SCAN-D4": -23.3, "LC-ωPBE-D3(BJ)": -3.0, "ωB97M-V in C-PCM": -33.1}, {"member": "Sc(OH)₂(H₂O)–NHSc(OH)₂(H₂O)", "ωB97M-V": -65.4, "PBE0-D3(BJ)": -41.5, "r²SCAN-D4": -62.6, "LC-ωPBE-D3(BJ)": -54.2, "ωB97M-V in C-PCM": -79.4}], "agreement": {"margin": 4.0, "all methods": {"on_each_member's_sign": {"agree": 2, "disagree": 0, "too_close_to_tell": 1}, "on_each_pair's_order": {"agree": 3, "disagree": 0}}, "PBE0-D3(BJ) against ωB97M-V": {"on_each_member's_sign": {"agree": 2, "disagree": 0, "too_close_to_tell": 1}, "on_each_pair's_order": {"agree": 3, "disagree": 0}, "mean_difference": 10.9, "mean_absolute_difference_as_percent_of_the_mean_size": 36.0, "mean_absolute_difference_in_changes_between_members_as_percent_of_their_mean_size": 28.6}, "r²SCAN-D4 against ωB97M-V": {"on_each_member's_sign": {"agree": 3, "disagree": 0}, "on_each_pair's_order": {"agree": 3, "disagree": 0}, "mean_difference": -5.53, "mean_absolute_difference_as_percent_of_the_mean_size": 22.2, "mean_absolute_difference_in_changes_between_members_as_percent_of_their_mean_size": 17.4}, "LC-ωPBE-D3(BJ) against ωB97M-V": {"on_each_member's_sign": {"agree": 2, "disagree": 0, "too_close_to_tell": 1}, "on_each_pair's_order": {"agree": 3, "disagree": 0}, "mean_difference": 8.17, "mean_absolute_difference_as_percent_of_the_mean_size": 24.5, "mean_absolute_difference_in_changes_between_members_as_percent_of_their_mean_size": 6.0}, "ωB97M-V in C-PCM against ωB97M-V": {"on_each_member's_sign": {"agree": 3, "disagree": 0}, "on_each_pair's_order": {"agree": 3, "disagree": 0}, "mean_difference": -16.4, "mean_absolute_difference_as_percent_of_the_mean_size": 49.2, "mean_absolute_difference_in_changes_between_members_as_percent_of_their_mean_size": 11.2}}}]}